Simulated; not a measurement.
{"formula": "Fe4Ni5Pt3", "space_group": "P-1", "property": "magnetic ground state among collinear orders", "method": {"name": "r²SCAN", "program": "dft", "known_error": "On metals of V to Ni other than oxides and halides in our tests, it told rightly whether a magnet has a net moment or is an antiferromagnet in 82 of 96, made strong magnets' net moments 14% too large on average, and gave moments to 13 of 22 that have no magnetic order. Its competing phases and elements may have used any of our builds. Put on one zero, their energies agreed within 0.13 meV per atom in nine of ten, but about one magnetic run in fifty ended in another state."}, "notes": ["The moments are spins alone, and a site's is that within a sphere whose radius is about 0.4 of its atom's shortest bond.", "A label such as Fe1 counts that element's sites, in the structure's order.", "The values with spin–orbit coupling rest on a further run, with no atom moved and the spins started along c. All the others leave it out.", "Moments that are too large can reverse the polarisation's sign, as they do in iron.", "r²SCAN puts the magnetic metals Cr, Fe and Co too low in energy beside many of their compounds, so one that has been made can seem unstable, most of all where that element is among its competing phases.", "In our tests r²SCAN made most magnetic metals' net moments too large, a few by over half. A weak moment can be several times too large, and even a large one may not be real."], "caution": "Some of these results are doubtful; see the notes after them.", "structure": {"cell": {"a": 4.477, "b": 5.222, "c": 6.369, "alpha": 89.15, "beta": 89.33, "gamma": 90.27}, "sites": [["Fe", "2i", 0.1758, 0.2666, 0.335], ["Fe", "2i", 0.3354, 0.9991, 0.6796], ["Ni", "1a", 0, 0, 0], ["Ni", "2i", 0.338, 0.5055, 0.6659], ["Ni", "2i", 0.4974, 0.2452, 0.0072], ["Pt", "1c", 0, 0.5, 0], ["Pt", "2i", 0.17, 0.7647, 0.3379]], "relaxed_in": "r²SCAN", "starting_structure": "a calculated one from the Alexandria database"}, "values": {"magnetic_order": "ferromagnetic", "kind_of_order_is_decided_in_this_method": true, "net_moment_μB_per_formula_unit": 17.04, "magnetisation_T": 1.33, "site_moments_μB": {"Fe1": 3.16, "Fe2": 3.15, "Ni1": 0.83, "Ni2": 0.79, "Ni3": 0.84, "Pt1": 0.38, "Pt2": 0.38}, "spin_polarisation_at_fermi_level_percent": -65, "with_spin_orbit": {"sizes_of_spin_moments_μB": {"Fe": 3.14, "Ni": 0.8, "Pt": 0.37}, "net_spin_moment_μB_per_formula_unit": 16.84}, "without_it_on_the_same_k_points": {"sizes_of_spin_moments_μB": {"Fe": 3.14, "Ni": 0.8, "Pt": 0.37}, "net_spin_moment_μB_per_formula_unit": 16.88}, "list_of_orders": [{"order": "parallel spins", "energy_meV_per_magnetic_atom": 0}, {"order": "spins opposed in none of the Fe1–Fe2 pairs at 2.60 Å, none at 2.67 Å, none at 2.69 Å, all of the Fe1–Fe1 pairs at 3.60 Å and none of the Fe2–Fe2 pairs at 4.36 Å", "energy_meV_per_magnetic_atom": 57}, {"order": "spins opposed in none of the Fe1–Fe2 pairs at 2.60 Å, none at 2.67 Å, none at 2.69 Å, none of the Fe1–Fe1 pairs at 3.60 Å and all of the Fe2–Fe2 pairs at 4.36 Å", "energy_meV_per_magnetic_atom": 60}, {"order": "spins opposed in all of the Fe1–Fe2 pairs at 2.60 Å, all at 2.67 Å, none at 2.69 Å, none of the Fe1–Fe1 pairs at 3.60 Å and none of the Fe2–Fe2 pairs at 4.36 Å", "energy_meV_per_magnetic_atom": 96}]}, "ground_state": {"method": "r²SCAN", "program": "dft", "energy_above_hull_meV_per_atom": 81}, "notes_on_the_results": {"notes": ["By their coarse meshes of k-points, the list's energies can be several meV off.", "The polarisation is averaged over about 0.1 eV, and is negative since it favours the minority spin.", "This is the lowest state found from 36 collinear starts. The list's distances and energies, per Fe or Ni atom, are from rougher runs with fewer k-points, on the structure relaxed from parallel spins. With the two compared states relaxed and with the full k-points, the best other state lies 54 meV per Fe or Ni atom higher. The list leaves out further states, from +78 up."]}}